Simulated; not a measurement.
{"formula": "Al2GeTe", "space_group": "I-42d", "property": "electronic permittivity and Born charges", "method": {"name": "HSE06 perturbation theory, with the ions held, on the structure from r²SCAN+rVV10", "program": "dft", "known_error": "In our tests of HSE06 on 19 crystals without moments, the electronic permittivity was typically 2% from the measured one, and at worst 35% too low."}, "notes": ["Those differ slightly, which adds to the error of any difference between the runs, and can by itself fail a check.", "The indices and the reflectance, at normal incidence, hold well below the gap and above the vibrations, and the polarisability is by Clausius and Mossotti's relation. A single permittivity is a mean over directions, and the single index and the reflectance follow from the mean electronic permittivity. The principal indices are listed lowest first, and the birefringence is their spread.", "Tensors have x along a and y in the plane of a and b, and a Born tensor is that of the atom at its site's listed position, with a row for each direction of the field.", "The structure's stability wasn't tested in HSE06.", "The values leave out spin–orbit coupling.", "The remaining notes are on the crystal's structure and ground state.", "The gap in r²SCAN+rVV10 is typically 20 to 30% too narrow, by our tests.", "With spin–orbit coupling a gap in r²SCAN+rVV10 is usually too narrow, so it needn't be nearer the real one than the gap without."], "caution": "Some of these results are doubtful; see the notes after them.", "structure": {"cell": {"a": 5.963, "c": 11.924}, "sites": [["Al", "8d", 0.207, 0.25, 0.125], ["Ge", "4a", 0, 0, 0], ["Te", "4b", 0, 0, 0.5]], "relaxed_in": "r²SCAN+rVV10", "starting_structure": "a calculated one from the Alexandria database"}, "values": {"electronic_permittivity": 9.79, "refractive_index": 3.13, "principal_refractive_indices": [3.111, 3.138, 3.138], "birefringence": 0.027, "reflectance_below_the_gap": 0.266, "electronic_polarisability_Å3_per_formula_unit": 18.9, "electronic_permittivity_tensor": [[9.85, 0, 0], [0, 9.85, 0], [0, 0, 9.68]], "born_charges_e": [{"site": "Al", "mean": 2.05, "tensor": [[2.16, 0, 0], [0, 2.01, -0.12], [0, 0.03, 1.97]]}, {"site": "Ge", "mean": -1.71, "tensor": [[-1.7, 0, 0], [0, -1.7, 0], [0, 0, -1.75]]}, {"site": "Te", "mean": -2.39, "tensor": [[-2.48, 0.02, 0], [-0.02, -2.48, 0], [0, 0, -2.2]]}]}, "ground_state": {"method": "r²SCAN+rVV10", "program": "dft", "energy_above_hull_meV_per_atom": 0, "magnetic_order": "none"}, "notes_on_the_results": {"notes": ["The field's k-mesh was a little too coarse. So HSE06's response is corrected by two thirds of the change that r²SCAN shows from that mesh to a converged one, since HSE06's electronic permittivity changed by about that share in our tests. Uncorrected, the mean electronic permittivity is 9.65.", "Where the gap without exact exchange is narrow or closed, as it is here, HSE06's electronic permittivity can be far off."]}, "run_times": {"this_property": ["HSE06 single point (8 atoms, 36 k-points): 12 s on 16 vCPUs (AMD EPYC).", "HSE06 DFPT permittivity and Born charges with their ground state (8 atoms, 36 k-points): 13 min on 16 vCPUs (AMD EPYC).", "HSE06 DFPT permittivity and Born charges with their ground state (8 atoms, 147 k-points): 22 min on 32 vCPUs (AMD EPYC).", "r²SCAN DFPT permittivity and Born charges with their ground state (8 atoms, 36 k-points): 76 s on 4 vCPUs (AMD EPYC).", "r²SCAN DFPT permittivity and Born charges with their ground state (8 atoms, 147 k-points): 82 s on 16 vCPUs (AMD EPYC).", "r²SCAN DFPT permittivity and Born charges with their ground state (8 atoms, 147 k-points, further k-points of its own for the field's response): 36 s on 4 vCPUs (AMD EPYC 9R45).", "Together these used 16 vCPU-hours."]}}